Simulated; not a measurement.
{"formula": "BaNd2NiO5", "space_group": "Immm", "property": "lattice thermal conductivity", "of": {"temperature_K": 600}, "method": {"name": "the phonons' Boltzmann equation with three-phonon, four-phonon and isotope scattering but none by spins, and wave-like tunnelling between branches, on forces from r²SCAN+U", "program": "Our DFT code, phono3py 4.13 and FourPhonon 1.3, with our own scripts for the force constants", "known_error": "In our tests near 300 K, some in PBEsol, crystals that were too anharmonic for this method or had imaginary modes came out at 0.3 to 4 times the measured value."}, "notes": ["Wavevectors q are in the reciprocal axes of the conventional cell.", "Our tests of these vibrations against measurement had no crystal with a partly filled 4f shell in the core.", "The remaining notes are on the crystal's structure and ground state.", "Nd is calculated as trivalent, with its 4f electrons held in the core, so their moment and levels are left out. Its PAW file is pslibrary's, regenerated with an added f projector that was set by agreement with VASP.", "In our tests on oxides of divalent Mn or Ni, the gap in r²SCAN with a U was mostly too narrow, by up to 1.8 eV.", "r²SCAN+U can choose the wrong magnetic order, or give one to a crystal that really has none."], "caution": "Some of these results are doubtful; see the notes after them.", "values": {"conductivity_W_per_m_K": null}, "structure": {"cell": {"a": 3.837, "b": 5.942, "c": 11.739}, "sites": [["Ba", "2a", 0, 0, 0], ["Nd", "4j", 0.5, 0, 0.2975], ["Ni", "2c", 0.5, 0.5, 0], ["O", "2d", 0.5, 0, 0.5], ["O", "8l", 0, 0.2415, 0.3558]], "relaxed_in": "r²SCAN+U (U = 2.4 eV on Ni)", "starting_structure": "a measured one from the Crystallography Open Database"}, "ground_state": {"method": "r²SCAN+U", "program": "our DFT code", "energy_above_hull_meV_per_atom": 0, "magnetic_order_without_4f_moments": "antiferromagnetic"}, "notes_on_the_results": {"notes": ["The conductivity isn't settled, since at 600 K the calculated widths of its phonons are on average 16.1% of their frequencies, counting none as over 100%, and we trust this perturbation theory only up to 8%. Without four-phonon scattering, whose calculated rates are unsure once they are so high, the mean width would be 8.5%. The fitted force constants give no imaginary phonon.", "The solution itself came to 1.29 W/(m K), as a mean over directions. That and the figures below may be far off, and count as no values. In our tests, crystals that were too anharmonic mostly came out at 0.4 to 0.9 times their measured conductivities, but CuI at 4 times. The force constants were fitted to the forces in 66 randomly displaced supercells, with Born charges found by perturbation theory in our DFT code with PBEsol+U, on the crystal as relaxed in that, with a U of 6.2 eV on Ni.", "By direction, the solution came to 1.65 W/(m K) along a, 1.18 along b and 1.04 along c.", "The forces are those of the antiferromagnetic state that was calculated, at 0 K. Its spins then have less symmetry than the crystal, so the fit averages the force constants over their domains, and misses the harmonic forces by 0.7%. Heat that the spins carry is left out, and so is their scattering of phonons. That scattering would lower the lattice's part, above all where the spins are disordered. In our test at 300 K, MnF₂, MnO and MnTe, and NiO and Fe₂O₃ with a U, came out at 0.7 to 1.4 times their measured conductivities, but Cr₂O₃ at 3.4 times.", "The heat capacity is 2.67 MJ/(m³ K). In displacements as large as classical thermal motion's, the cubic forces are 21% of the harmonic ones. The strongest bonds set that figure, which says little of a loosely held atom. Over all the modes, most of which carry little heat, the phonons' widths are on average 16.1% of their frequencies, and would be 8.5% without four-phonon scattering. Four-phonon collisions make 30% of the scattering of those that carry the heat.", "Half of the heat is carried by phonons below 73 cm⁻¹, and nine tenths below 324, in a spectrum that reaches 722 and whose widest gap runs from 567 to 690. Half is carried by free paths of over 1.6 nm, in modes that hold 3.4% of the heat capacity. Half is carried by phonons that are faster than 2.5 km/s, and half by those that live longer than 0.67 ps. These medians follow whichever modes still carry the heat, so more scattering can raise them.", "By frequency, in steps of 50 cm⁻¹ from zero, the shares of the heat are 36, 20, 13, 7, 6, 6, 4, 2 and 3%, with 4% above 450. By branch, counted from the lowest at each wavevector, the first 6 carry 13, 22, 9, 10, 3 and 3%, and the other 21 together 39%.", "These are the 8 modes with the largest shares of the heat on this mesh of 1,170 wavevectors, each with its number of equivalent wavevectors, its frequency, speed and lifetime, and their joint share: branch 2 at q = (1/13, 0, 0), ×2, 23 cm⁻¹, 3.3 km/s, 29 ps, 4.7%; branch 4 at q = (0, 1/9, 0), ×2, 36 cm⁻¹, 5.6 km/s, 6.3 ps, 2.7%; branch 4 at q = (0, 0, 1/5), ×2, 33 cm⁻¹, 5.7 km/s, 6.9 ps, 2.7%; branch 1 at q = (1/13, 0, 0), ×2, 16 cm⁻¹, 2.3 km/s, 20 ps, 1.6%; branch 2 at q = (0, 1/9, 1/5), ×4, 28 cm⁻¹, 3.1 km/s, 6.7 ps, 1.5%; branch 2 at q = (1/13, 1/9, 1/5), ×8, 35 cm⁻¹, 2.8 km/s, 3.7 ps, 1.2%; branch 2 at q = (1/13, 1/9, 0), ×4, 32 cm⁻¹, 3.0 km/s, 5.0 ps, 1.1%; branch 2 at q = (1/13, 0, 1/5), ×4, 28 cm⁻¹, 3.0 km/s, 5.2 ps, 1.1%. The modes nearest Γ also stand for the longer waves that the mesh misses, so their shares, and those of the lowest frequencies, depend on the mesh. The four-phonon rates are sampled at random, so the lifetime and share of a mode that is scattered mostly that way can be far off.", "It would be 40% higher without four-phonon scattering, the same with one isotope of each element, and 1% lower by relaxation times, which treat every collision as resisting the flow. Tunnelling between modes gives 43% of it, or 0.55 W/(m K), which is left out of the shares of the heat above. Our own correction for the longest sound waves, which phono3py's mesh samples poorly, gives 5% of the conductivity. In grains of 100 nm, whose walls scatter every phonon, it is 1.23 W/(m K), or 95% as much. That includes 0.55 W/(m K) of tunnelling, which was calculated again with the walls' scattering added to the modes' widths. Of the heat in those grains, tunnelling aside, half is carried below 90 cm⁻¹ and nine tenths below 338, and the lowest three branches carry 42%. With tunnelling, the conductivity within such a grain is 1.55 W/(m K) along a, 1.14 along b and 1.01 along c. Tunnelling isn't calculated again for the mean values without four-phonon scattering and with one isotope of each element, but is held at 0.55 W/(m K).", "By the fitted force constants, the lowest optical mode at Γ is 25 cm⁻¹, moving the atoms mostly along a, with 75% of its kinetic energy on Ba and 17% on Nd; and the lowest mode of the waves that double the cell, at the zone-boundary point q = (0, 0, 1), is 18 cm⁻¹, moving the atoms mostly along a, with 99% of its kinetic energy on Ba. Under 40 cm⁻¹ the fit can be off by tens of cm⁻¹, and can hide a weak instability. A mode can be low because its atoms are heavy, so these shares needn't show which atom is held most loosely.", "At 600 K its phonons are strongly damped. Heat then also shifts their frequencies, which is left out, and can change the value by a third or more. The 4f levels of Nd, which scatter phonons and hold heat in a real crystal, are left out.", "A separate calculation of its harmonic spectrum, by frozen waves, found no imaginary mode at its own wavevectors."]}, "run_times": {"this_property": ["Drawing of randomly displaced supercells: 1 s on 4 vCPUs (AMD EPYC).", "Our DFT code, r²SCAN+U single point, 70 runs (spin-polarised): from 9 s (54 atoms, 4 k-points) to 50 s (90 atoms, 2×2×2 k-mesh) on 16 vCPUs (AMD EPYC), summing to 28 min.", "Our DFT code, PBEsol+U single point (18 atoms, 32 k-points, spin-polarised): 19 s on 4 vCPUs (AMD EPYC).", "Our DFT code, PBEsol+U single point (18 atoms, 160 k-points, spin-polarised): 20 s on 16 vCPUs (AMD EPYC).", "Our DFT code, PBEsol+U relaxation (18 atoms, 32 k-points, spin-polarised, 5 steps): 31 s on 16 vCPUs (AMD EPYC).", "Our DFT code, PBEsol+U single point with band energies, 3 runs (18 atoms, 160 k-points, spin-polarised): from 23 s (bands at 40 k-points) to 27 s (bands at 69 k-points) on 16 vCPUs (AMD EPYC), summing to 74 s.", "Our DFT code, PBEsol+U DFPT permittivity and Born charges with their ground state (18 atoms, 63 k-points, 192-point k-mesh for the field's response in a reduced basis, spin-polarised): 4.1 min on 16 vCPUs (AMD EPYC).", "phono3py and FourPhonon, phonon Boltzmann transport with three-phonon scattering and randomly sampled four-phonon processes, after a fit of force constants to given forces (9 atoms, 1,170 three-phonon q-points): 4.1 min on 16 vCPUs (AMD EPYC).", "Together these used 10 vCPU-hours."]}}